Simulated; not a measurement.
{"formula": "Ag", "space_group": "Fm-3m", "property": "the thermal expansion, the Grüneisen parameter, and the volume and bulk modulus when warm", "method": {"name": "quasi-harmonic phonons, starting from the crystal as relaxed in r²SCAN", "program": "The DFT code; the learned potential PET-OMAD; the learned potential PET-MAD; the learned potential PET-OMat", "settings": {"functional": "r2SCAN", "axes": false}, "run_in": "r²SCAN", "by_quantity": ["bulk modulus: r²SCAN, Reuss's bound at 300 K", "Grüneisen parameter, linear thermal expansion: r²SCAN, quasi-harmonic to first order, at 300 K", "heat capacity: r²SCAN, quasi-harmonic to first order, at constant pressure, with the electrons' part, if any, at 300 K"], "in_general": "Phonons at a few wavevectors are calculated with the crystal pulled and pushed, after relaxing it in the chosen functional. Grüneisen's relation gives the expansion, at the volume of 0 K. Further anharmonicity and magnetic disorder are left out. For 50 simple crystals at 300 K, PBEsol and r²SCAN were typically 5–10% off measurement, and one time in ten a quarter off (Adachi, 2009; Corruccini and Gniewek, 1961; others). The DFT code gives the forces and stresses. Our own scripts take the compliance and the phonons by finite differences, and sum over the modes. Learned potentials, on structures that they relaxed, usually guide the choice of wavevectors and swelling.", "caveats": ["Learned potentials only chose its wavevectors and screened its stability.", "Here the full approximation takes each frequency as a straight line in the strain. In our test on seven cubic crystals, a fifth to a third of its rise over the first-order value came from that simplification.", "This first-order formula was chosen here over the full quasi-harmonic one because it matched measured expansions better, and this crystal may have been among those compared."]}, "structure": {"cell": {"a": 4.105}, "sites": [["Ag", "4a", 0, 0, 0]], "relaxed_in": "r²SCAN", "starting_structure": "a measured one from the Crystallography Open Database"}, "values": {"mean_linear_thermal_expansion_at_300_K_by_r²SCAN_in_10⁻⁶/K": 20.3, "mean_linear_thermal_expansion_from_300_to_1000_K_by_r²SCAN_in_10⁻⁶/K": null, "mean_Grüneisen_parameter_at_300_K_by_r²SCAN": 2.59, "thermal_pressure_coefficient_at_300_K_by_r²SCAN_in_MPa/K": 6.09, "Reuss_bulk_modulus_at_300_K_by_r²SCAN_in_GPa": "92.9 (and 102.6 at 0 K without vibrations)", "heat_capacity_at_constant_pressure_at_300_K_by_r²SCAN_in_J/(K·mol_of_atoms)": 25.8, "volume_at_300_K_with_vibrations_by_r²SCAN_in_Å³_per_atom": "17.63 (and 17.30 without them)", "mean_linear_thermal_expansion_at_300_K_in_the_full_quasi-harmonic_approximation_by_r²SCAN_in_10⁻⁶/K": 24.1, "share_of_the_positive_part_of_the_expansion_at_300_K_that_modes_with_a_negative_Grüneisen_parameter_cancel_by_r²SCAN_in_%": 0}, "notes_on_the_results": {"notes": ["Thermal expansion, quasi-harmonic to first order, in the DFT code with r²SCAN. The phonons are frozen waves at 6 special wavevectors, in supercells of up to 6 atoms, with the crystal pulled and pushed by up to 0.8%. The wavevectors were chosen by the learned potentials PET-OMAD and PET-MAD, which give 15.8 and 16.3 × 10⁻⁶/K for the mean coefficient, on structures that the potentials relaxed and DFT didn't. In our tests such a set typically missed a denser one's mean coefficient by 1%, and one time in ten by 4%.", "At 300 K the mean linear coefficient is 20.3 × 10⁻⁶/K. The mean coefficient is 16.9 at 100 K, 19.7 at 200 K, 20.5 at 400 K, 20.6 at 500 K and 20.7 at 700 K. By 1000 K its mean length has changed by over 1.7%, beyond which this first-order theory isn't trusted. At face value, and if the crystal stays solid, it gives 20.7 at 1000 K, 20.7 at 1300 K and an average of 20.6 from 300 to 1000 K, which isn't counted as a result. The modes and the stiffness are kept as at 0 K, so a real crystal's coefficient usually rises further when hot.", "At 300 K the coefficient is the mean Grüneisen parameter, 2.59, times the heat capacity, 2.35 J/(K cm³), over three times the bulk modulus, 100.2 GPa by Reuss's bound, all at the volume that zero-point motion gives at 0 K. The first two multiply to the thermal pressure coefficient, by which the pressure rises at fixed volume: 6.09 MPa/K. The full quasi-harmonic approximation, which lets the crystal soften as it swells, gives 24.1 × 10⁻⁶/K, which is no surer. Here the full approximation takes each frequency as a straight line in the strain. In our test on seven cubic crystals, a fifth to a third of its rise over the first-order value came from that simplification.", "The lowest third of the modes, at 69 cm⁻¹ on average, have a Grüneisen parameter of 2.36, and add 6.2 × 10⁻⁶/K to the mean coefficient. For the middle third (103 cm⁻¹) those are 2.69 and 7.0, and for the highest (143 cm⁻¹) 2.80 and 7.1. In our test, a finer set of wavevectors typically moved such a parameter by under 0.1, but by up to 0.4, and a frequency by up to 6%. No mode at these wavevectors has a negative Grüneisen parameter.", "Zero-point motion changes the static crystal's volume by +0.48%, and warming to 300 K by a further +1.44%, which makes 17.63 Å³ per atom. That takes the bulk modulus from the static crystal's 102.6 GPa to 92.9. The heat capacity at 300 K is 24.6 J/(K·mol of atoms) at constant volume, and 25.8 at constant pressure. Of each, 0.2 is the electrons'.", "The calculated modes' frequencies follow, in cm⁻¹ at the volume of 0 K, with each one's Grüneisen parameter under an even pressure in brackets. At q = (1/6, 1/6, 1/6), which stands for 7.4% of the zone: 2 × 35 (2.17), 85 (2.69). At L, which stands for 3.7% of the zone: 2 × 73 (2.20), 164 (2.83). At q = (1/2, 1/6, 1/6), which stands for 22.2% of the zone: 74 (2.51), 74 (2.37), 132 (2.68). At q = (1/2, 1/2, 1/6), which stands for 22.2% of the zone: 72 (2.23), 97 (2.72), 149 (2.81). At q = (5/6, 1/6, 1/6), which stands for 22.2% of the zone: 101 (2.44), 111 (2.76), 152 (2.80). At q = (5/6, 1/2, 1/6), which stands for 22.2% of the zone: 93 (2.69), 120 (2.89), 144 (2.89). Here q is in the reciprocal axes of the conventional cell.", "In DFT the crystal is stable at the wavevectors that were calculated, near the volume that zero-point motion gives it, and hasn't been tested elsewhere. The electrons are smeared by 0.25 eV, which can hide an instability that comes from states near the Fermi level. The crystal is stable throughout the zone in the learned potentials PET-OMAD, PET-MAD and PET-OMat, on structures that the potentials relaxed and DFT didn't. Left out are defects, melting and other changes of phase, and any anharmonicity beyond the modes' shift with strain."], "on_the_method": {"caveats": ["The wavevectors were chosen by the learned potentials PET-OMAD and PET-MAD, which give 15.8 and 16.3 × 10⁻⁶/K for the mean coefficient, on structures that the potentials relaxed and DFT didn't. In our tests such a set typically missed a denser one's mean coefficient by 1%, and one time in ten by 4%.", "For the middle third (103 cm⁻¹) those are 2.69 and 7.0, and for the highest (143 cm⁻¹) 2.80 and 7.1. In our test, a finer set of wavevectors typically moved such a parameter by under 0.1, but by up to 0.4, and a frequency by up to 6%."]}}, "run_times": {"this_calculation": ["The learned potential PET-OMAD, relaxation, and quasi-harmonic phonons in supercells (1-atom unit cell): 22 s on 4 vCPUs (Intel Xeon).", "The learned potential PET-MAD, relaxation, and quasi-harmonic phonons in supercells (1-atom unit cell): 23 s on 4 vCPUs (Intel Xeon).", "The learned potential PET-OMat, relaxation, and quasi-harmonic phonons in supercells (1-atom unit cell): 19 s on 4 vCPUs (Intel Xeon).", "r²SCAN single point, 18 runs: from 2 s (1 atom, 23×23×23 k-mesh) to 51 s (6 atoms, 280 k-points) on 4 vCPUs, summing to 7.6 min.", "Together these used 35 vCPU-minutes."]}}